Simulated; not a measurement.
{"material": "Ti₃Cu₄ on 3C-SiC(001)", "family": "contacts to silicon carbide", "design": {"semiconductor": "3C-SiC", "face": "(001)", "contact": "Ti3Cu4"}, "name": "Ti₃Cu₄ on 3C-SiC(001)", "semiconductor": "3C-SiC", "semiconductor_face": "(001)", "contact": "Ti3Cu4", "contact_structure": "relaxed from COD 1525233", "contact_space_group": "I4/mmm", "spin": "none, so any magnetic order is left out", "terminating_element": null, "segregated_element": null, "method": "Periodic cells of alternating semiconductor and contact, each with two interfaces and its own orientation of the contact, which takes the strain. The learned potential PET-MAD chose each cell's endings and arrangement. Our DFT code then relaxed all but the semiconductor's middle in r²SCAN (PAW, 480 eV). A barrier joins r²SCAN's Fermi level to the bulk's HSE06 band edges through the electrostatic potential in that middle, with spin–orbit coupling in the valence edge. It and the interface energy are means of the cell's two interfaces. The interface energy is against the bulk semiconductor and the strained contact, whose strain energy is the learned potential's, at the chemical potentials given, which are in the middle of any range that is left free, and against the pure element for any added atoms. That with no reservoir has each cell at the potentials that favour it least, of those that the two crystals allow. A relaxation has settled once its forces are under 0.12 eV/Å and the next step promises under 0.03 eV, or once they are under 0.35 eV/Å and two steps have gained under 0.03 eV.", "check_against_measurements": {"summary": "This method failed its comparison with measurements on such contacts. Against 8 published barriers of cleanly laid or reacted contacts on bare 6H-SiC, it was 0.39 eV off (root mean square), and 0.18 eV too high on average. Seven more, on oxygen-covered 3C-SiC, were 0.71 eV too low. Over all 15, the difference between two contacts was 0.51 eV off, which is worse than the 0.41 eV of predicting none, and had the right sign in only 12 of 23 pairs that differ by 0.2 eV or more. Most compounds, and interface energies, are unchecked. The calculated gaps are 0.11 to 0.14 eV under the measured ones in Hara's thesis (Kyoto University). So these values are this method's, and aren't known to be a real contact's.", "properties": {}}, "notes": ["with one cell, the barrier is that of the arrangement found, and another search could give a different one", "every interface is clean and at 0 K; the search lets the outer 3 to 4 Å of each crystal mix, which for a reactive metal can take up most or all of the contact, as that may be only 11 Å thick", "the search is short and can miss the lowest arrangement, and the barriers have no image lowering or band bending", "the k-mesh is shifted to leave out the zone's centre, so states at a band's very edge aren't sampled; a negative barrier means that the Fermi level lies in the band, and its size is rough", "VASP supplied the band edges' small steps from the k-mesh to the true extrema, and the spin–orbit shift"], "caution": "Some of these results are doubtful; see the notes after them.", "electron_barrier_eV": -0.25, "hole_barrier_eV": 2.47, "hse06_band_gap_eV": 2.22, "interface_energy_J_per_m2": 0.41, "interface_energy_with_no_reservoir_J_per_m2": 0.98, "values_are": "means over the cells", "cells_without_a_result": 0, "barrier_standard_error_eV": 0.27, "barrier_standard_error_is": "from the 0.27 eV by which such a contact's cells usually scatter", "chemical_potentials_against_the_elements_eV": {"Si": -0.36, "C": -0.36, "Ti": -0.16, "Cu": -0.12}, "cells": [{"contact_face": "(001)", "contact_strains_percent": [-1.2, -1.2], "area_angstrom2": 37.9, "formula": "C40Cu16Si36Ti20", "electron_barrier_eV": -0.25, "hole_barrier_eV": 2.47, "interface_energy_J_per_m2": 0.41, "rough_electron_barriers_at_the_semiconductors_upper_and_lower_faces_from_the_field_in_its_middle_eV": [-0.18, -0.31], "k_mesh": [4, 4, 1], "largest_force_eV_per_angstrom": 0.067, "relaxation_settled": true, "thickest_mixed_layer_angstrom": 0.0, "contact_atoms": 36, "contact_atoms_over_3.6_angstrom_from_the_semiconductors": 20, "structure_from_the_learned_potential": {"lattice_angstrom": [[6.157, 0.0, 0.0], [0.0, 6.157, 0.0], [-1.544, -1.55, 33.078]], "species": ["Cu", "Cu", "Cu", "Cu", "Ti", "Ti", "Ti", "Ti", "Ti", "Ti", "Ti", "Ti", "C", "C", "C", "C", "Si", "Si", "Si", "Si", "C", "C", "C", "C", "Si", "Si", "Si", "Si", "C", "C", "C", "C", "Si", "Si", "Si", "Si", "C", "C", "C", "C", "Si", "Si", "Si", "Si", "C", "C", "C", "C", "Si", "Si", "Si", "Si", "C", "C", "C", "C", "Si", "Si", "Si", "Si", "C", "C", "C", "C", "Si", "Si", "Si", "Si", "C", "C", "C", "C", "Si", "Si", "Si", "Si", "C", "C", "C", "C", "Si", "Si", "Si", "Si", "C", "C", "C", "C", "Ti", "Ti", "Ti", "Ti", "Ti", "Ti", "Ti", "Ti", "Cu", "Cu", "Cu", "Cu", "Cu", "Cu", "Cu", "Cu", "Ti", "Ti", "Ti", "Ti", "Cu", "Cu", "Cu", "Cu"], "cartesian_positions_angstrom": [[3.079, 1.546, -13.335], [0.002, 1.546, -13.335], [0.0, 4.625, -13.335], [3.08, 4.625, -13.335], [4.618, 3.083, -11.885], [4.618, 0.005, -11.885], [1.539, 3.084, -11.885], [1.539, 0.005, -11.885], [3.081, 4.622, -10.249], [0.002, 4.622, -10.249], [0.002, 1.543, -10.249], [3.081, 1.543, -10.249], [1.539, 0.004, -9.413], [1.539, 3.083, -9.413], [4.618, 3.083, -9.413], [4.618, 0.004, -9.413], [3.079, 3.082, -8.166], [0.0, 0.004, -8.166], [0.0, 3.082, -8.166], [3.079, 0.004, -8.166], [3.078, 4.622, -7.084], [3.078, 1.543, -7.084], [6.156, 1.543, -7.084], [-0.001, 4.622, -7.084], [1.539, 4.62, -5.983], [4.617, 1.542, -5.983], [1.539, 1.542, -5.983], [4.617, 4.62, -5.983], [1.539, 0.002, -4.912], [1.539, 3.08, -4.912], [4.618, 0.002, -4.911], [4.618, 3.08, -4.911], [3.079, 3.079, -3.81], [3.079, 0.0, -3.81], [6.157, 3.079, -3.81], [6.157, 0.0, -3.81], [3.079, 4.618, -2.721], [3.079, 1.539, -2.721], [6.157, 4.618, -2.721], [6.157, 1.539, -2.721], [4.618, 1.539, -1.633], [4.618, 4.618, -1.633], [1.539, 1.539, -1.633], [1.539, 4.618, -1.633], [4.618, 3.079, -0.544], [4.618, 0.0, -0.544], [1.539, 3.079, -0.544], [1.539, 0.0, -0.544], [0.0, 0.0, 0.544], [0.0, 3.079, 0.544], [3.079, 0.0, 0.544], [3.079, 3.079, 0.544], [0.0, 1.539, 1.633], [0.0, 4.618, 1.633], [3.079, 1.539, 1.633], [3.079, 4.618, 1.633], [1.539, 4.618, 2.721], [1.539, 1.539, 2.721], [4.618, 4.618, 2.721], [4.618, 1.539, 2.721], [1.539, 0.0, 3.81], [1.539, 3.079, 3.81], [4.618, 0.0, 3.81], [4.618, 3.079, 3.81], [3.079, 3.077, 4.891], [3.079, -0.002, 4.891], [6.158, 3.077, 4.891], [6.158, -0.002, 4.89], [6.158, 1.537, 5.992], [6.157, 4.616, 5.992], [3.08, 4.616, 5.993], [3.079, 1.537, 5.992], [4.619, 4.614, 7.064], [1.54, 4.614, 7.063], [4.619, 1.535, 7.063], [1.54, 1.535, 7.064], [1.54, 6.152, 8.164], [4.618, 6.153, 8.164], [4.618, 3.074, 8.165], [1.54, 3.074, 8.165], [6.158, 6.151, 9.245], [3.079, 3.072, 9.245], [6.158, 3.072, 9.245], [3.079, 6.151, 9.245], [6.157, 4.612, 10.495], [3.078, 1.533, 10.495], [3.078, 4.612, 10.495], [6.157, 1.533, 10.495], [4.616, 6.147, 11.334], [4.616, 3.068, 11.334], [1.537, 3.068, 11.334], [1.537, 6.147, 11.334], [6.155, 4.612, 12.968], [3.076, 4.612, 12.968], [3.076, 1.533, 12.968], [6.155, 1.533, 12.968], [4.617, 3.074, 14.416], [1.538, 3.074, 14.416], [1.538, -0.004, 14.416], [4.617, -0.004, 14.416], [3.076, 4.614, 15.688], [3.076, 1.535, 15.688], [6.155, 4.613, 15.688], [6.155, 1.535, 15.688], [1.536, -0.004, 17.082], [1.536, 3.075, 17.082], [4.615, -0.004, 17.082], [4.615, 3.075, 17.082], [3.076, 4.614, 18.472], [3.076, 1.534, 18.472], [6.155, 4.613, 18.472], [6.155, 1.536, 18.472]]}, "structure_relaxed_in_r2scan": {"lattice_angstrom": [[6.157, 0.0, 0.0], [0.0, 6.157, 0.0], [-1.54, -1.543, 33.04]], "species": ["Cu", "Cu", "Cu", "Cu", "Ti", "Ti", "Ti", "Ti", "Ti", "Ti", "Ti", "Ti", "C", "C", "C", "C", "Si", "Si", "Si", "Si", "C", "C", "C", "C", "Si", "Si", "Si", "Si", "C", "C", "C", "C", "Si", "Si", "Si", "Si", "C", "C", "C", "C", "Si", "Si", "Si", "Si", "C", "C", "C", "C", "Si", "Si", "Si", "Si", "C", "C", "C", "C", "Si", "Si", "Si", "Si", "C", "C", "C", "C", "Si", "Si", "Si", "Si", "C", "C", "C", "C", "Si", "Si", "Si", "Si", "C", "C", "C", "C", "Si", "Si", "Si", "Si", "C", "C", "C", "C", "Ti", "Ti", "Ti", "Ti", "Ti", "Ti", "Ti", "Ti", "Cu", "Cu", "Cu", "Cu", "Cu", "Cu", "Cu", "Cu", "Ti", "Ti", "Ti", "Ti", "Cu", "Cu", "Cu", "Cu"], "cartesian_positions_angstrom": [[3.079, 1.539, -13.325], [0.0, 1.539, -13.325], [0.0, 4.618, -13.325], [3.079, 4.618, -13.325], [4.618, 3.078, -11.889], [4.618, -0.0, -11.889], [1.54, 3.078, -11.889], [1.54, -0.0, -11.889], [3.079, 4.618, -10.263], [0.0, 4.618, -10.263], [0.0, 1.539, -10.263], [3.079, 1.539, -10.263], [1.539, -0.0, -9.398], [1.539, 3.078, -9.398], [4.618, 3.078, -9.398], [4.618, -0.0, -9.398], [3.079, 3.078, -8.18], [-0.0, -0.0, -8.18], [-0.0, 3.078, -8.18], [3.079, -0.0, -8.18], [3.078, 4.617, -7.08], [3.078, 1.539, -7.08], [6.158, 1.539, -7.08], [0.0, 4.617, -7.08], [1.539, 4.618, -5.991], [4.618, 1.539, -5.992], [1.539, 1.539, -5.991], [4.618, 4.618, -5.992], [1.539, -0.0, -4.902], [1.539, 3.078, -4.902], [4.618, -0.0, -4.902], [4.618, 3.078, -4.902], [3.079, 3.079, -3.81], [3.079, 0.0, -3.81], [6.157, 3.079, -3.81], [6.157, 0.0, -3.81], [3.079, 4.618, -2.721], [3.079, 1.539, -2.721], [6.157, 4.618, -2.721], [6.157, 1.539, -2.721], [4.618, 1.539, -1.633], [4.618, 4.618, -1.633], [1.539, 1.539, -1.633], [1.539, 4.618, -1.633], [4.618, 3.079, -0.544], [4.618, 0.0, -0.544], [1.539, 3.079, -0.544], [1.539, 0.0, -0.544], [0.0, 0.0, 0.544], [0.0, 3.079, 0.544], [3.079, 0.0, 0.544], [3.079, 3.079, 0.544], [0.0, 1.539, 1.633], [0.0, 4.618, 1.633], [3.079, 1.539, 1.633], [3.079, 4.618, 1.633], [1.539, 4.618, 2.721], [1.539, 1.539, 2.721], [4.618, 4.618, 2.721], [4.618, 1.539, 2.721], [1.539, 0.0, 3.81], [1.539, 3.079, 3.81], [4.618, 0.0, 3.81], [4.618, 3.079, 3.81], [3.078, 3.078, 4.9], [3.078, -0.001, 4.901], [6.157, 3.078, 4.9], [6.157, -0.001, 4.901], [6.157, 1.538, 5.994], [6.157, 4.617, 5.994], [3.078, 4.617, 5.993], [3.078, 1.538, 5.993], [4.618, 4.617, 7.083], [1.539, 4.617, 7.083], [4.618, 1.538, 7.083], [1.539, 1.538, 7.083], [1.539, 6.156, 8.172], [4.618, 6.156, 8.172], [4.618, 3.077, 8.172], [1.539, 3.077, 8.172], [6.157, 6.155, 9.272], [3.078, 3.077, 9.272], [6.157, 3.077, 9.272], [3.078, 6.155, 9.272], [6.157, 4.616, 10.49], [3.078, 1.537, 10.49], [3.078, 4.616, 10.49], [6.157, 1.537, 10.49], [4.618, 6.154, 11.356], [4.618, 3.076, 11.356], [1.539, 3.076, 11.356], [1.539, 6.154, 11.356], [6.157, 4.615, 12.982], [3.078, 4.615, 12.982], [3.078, 1.536, 12.982], [6.157, 1.536, 12.982], [4.617, 3.075, 14.418], [1.539, 3.075, 14.418], [1.539, -0.003, 14.418], [4.618, -0.003, 14.418], [3.078, 4.615, 15.686], [3.078, 1.536, 15.686], [6.156, 4.614, 15.686], [6.156, 1.536, 15.686], [1.538, -0.004, 17.066], [1.539, 3.075, 17.066], [4.617, -0.004, 17.066], [4.617, 3.075, 17.066], [3.078, 4.614, 18.447], [3.078, 1.535, 18.447], [6.156, 4.614, 18.447], [6.156, 1.536, 18.447]]}}], "notes_on_the_results": {"notes": ["at electron barriers under 0.02 eV the Fermi level is inside r²SCAN's own conduction band, whose electrons may hold the barrier up", "the search could add or remove atoms at the chemical potentials given, as if from a reservoir, and the interface energy includes what that gained; had the two crystals been their only source, with pure elements left over, the same cells would give 0.98 J/m², or less if those elements reacted in turn"]}, "run_times": ["structure search with the learned potential PET-MAD, 2 runs (112 to 139 atoms): 604 to 946 s each on 16 vCPUs (AMD EPYC).", "r²SCAN relaxation in our DFT code (112 atoms): 67 s on 16 vCPUs (Intel Xeon).", "r²SCAN single point in our DFT code (112 atoms): 281 s on 16 vCPUs (Intel Xeon)."]}